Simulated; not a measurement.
{"series": "A molecule breaks one of a surface atom's bonds (the etchant: F₂; the proton's relay: none; the surface: Si(100)-(2×1), with one F on each dimer atom; the site: 1; the bond: to *Si (a back bond); the atom's end groups: F₃; the atom's bonds to the solid: 1; the earlier steps: 2 × F₂)", "what_changes": "the reacting element", "about": "These values are gathered from the members' own records, and the series may have further members that aren't given here. A pair of members is compared in the methods that have both. The methods disagree on it if two put it in opposite orders, each by more than any stated margin, and it's otherwise too close to tell if one is within that margin. Signs are counted likewise. A percentage is null where the mean size is within the margin. Agreement between methods doesn't show that they're right.", "quantities": [{"quantity": "the reaction energy, in eV", "methods_and_checks": ["Plane-wave PAW DFT on slabs in the DFT code, with no zero-point terms. A learned potential proposed the structures, r²SCAN+rVV10 converged them, and any other method is a single point on those. Where 17 saddles from the same search were set against experiments, mostly for small molecules on silicon and metals, r²SCAN+rVV10's energy from the gas was off by 0.38 eV on average (70% of their mean size), and too low in 16. Against seven measured activation energies of eliminations from silanes, halodisilanes and germanes in the gas, r²SCAN+rVV10 with zero-point terms was off by 0.18 eV on average (8%), and missed our mark on the changes between like reactions (0.28 eV off, or about 100% of their mean size). On those molecules ωB97M-V (7%) and CCSD(T) (5%) met our marks. The highest step of one atom's removal didn't predict the measured activation energies of eight whole etches of Si and SiO₂, and missed our mark. Three of those, all by halogens or their atoms, had a stage for which no path to a stable product was found, and the other five were off by 0.8 eV on average (about 80%). RPBE has no dispersion term, so can put a state that dispersion binds, as it does a large adsorbed molecule, far too high. The methods' agreement is therefore also counted without it."], "members": [{"member": "Ge", "note": "Its own record lists a doubt. A search for the etchant's first reaction there has a record of its own. Earlier steps left its group in a pit, and the value includes the relief of any strain there.", "r²SCAN+rVV10": -6.17, "HSE06-D3(BJ)": -6.13, "rev-vdW-DF2": -5.92, "RPBE": -6.51, "ωB97M-V": -6.2}, {"member": "Si", "note": "Its own record lists a doubt. A search for the etchant's first reaction there has a record of its own. Earlier steps left its group in a pit, and the value includes the relief of any strain there.", "r²SCAN+rVV10": -7.78, "HSE06-D3(BJ)": -7.65, "rev-vdW-DF2": -7.49, "RPBE": -7.89, "ωB97M-V": -7.82}], "agreement": {"margin": 0.03, "all methods but RPBE": {"on_each_member's_sign": {"agree": 2, "disagree": 0}, "on_each_pair's_order": {"agree": 1, "disagree": 0}}, "all methods": {"on_each_member's_sign": {"agree": 2, "disagree": 0}, "on_each_pair's_order": {"agree": 1, "disagree": 0}}, "HSE06-D3(BJ) against r²SCAN+rVV10": {"on_each_member's_sign": {"agree": 2, "disagree": 0}, "on_each_pair's_order": {"agree": 1, "disagree": 0}, "mean_difference": 0.085, "mean_absolute_difference_as_percent_of_the_mean_size": 1.2, "mean_absolute_difference_in_changes_between_members_as_percent_of_their_mean_size": 5.6}, "rev-vdW-DF2 against r²SCAN+rVV10": {"on_each_member's_sign": {"agree": 2, "disagree": 0}, "on_each_pair's_order": {"agree": 1, "disagree": 0}, "mean_difference": 0.27, "mean_absolute_difference_as_percent_of_the_mean_size": 3.9, "mean_absolute_difference_in_changes_between_members_as_percent_of_their_mean_size": 2.5}, "ωB97M-V against r²SCAN+rVV10": {"on_each_member's_sign": {"agree": 2, "disagree": 0}, "on_each_pair's_order": {"agree": 1, "disagree": 0}, "mean_difference": -0.035, "mean_absolute_difference_as_percent_of_the_mean_size": 0.5, "mean_absolute_difference_in_changes_between_members_as_percent_of_their_mean_size": 0.6}, "RPBE against r²SCAN+rVV10": {"on_each_member's_sign": {"agree": 2, "disagree": 0}, "on_each_pair's_order": {"agree": 1, "disagree": 0}, "mean_difference": -0.225, "mean_absolute_difference_as_percent_of_the_mean_size": 3.2, "mean_absolute_difference_in_changes_between_members_as_percent_of_their_mean_size": 14.3}}}]}